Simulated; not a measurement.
{"material": "amorphous SiO₂/largely crystalline HfO₂ with an oxide layer of 75% V and 25% Sr", "family": "dipole layers between amorphous silica and largely crystalline hafnia", "design": {"dopant": "V", "codopant": "Sr", "share": 25}, "added_cations_1e14_per_cm2": {"Sr": 1.81, "V": 5.44}, "method": "Learned potentials made this structure. NEP89 quenched the two films, and PET-MAD relaxed them, and then, with every mass set to 25 u, melted the middle of the stack at 5000 K, held it at 3200 K for 4.5 ps, cooled it to 1400 K in 9 ps and then to 100 K, and relaxed it. r²SCAN at 500 eV (PAW, Γ point, dipole correction) then relaxed it for up to 12 steps, towards 0.12 eV/Å. Atoms tagged 0 stayed where the potentials put them, and those tagged 2 moved as one body. The undoped stacks' and crystalline oxides' values were calculated beforehand in the DFT code, with the same PAW files. A threshold shift is the vacuum step of a blank, which is the same stack with a layer of HfO₂, less this stack's.", "check_against_measurements": "This method missed its check: for six elements, differences between mean shifts were 0.32 V off, where 0.25 was allowed and predicting no change gives 0.44. That supports a large change's direction, and not its size. The other quantities are unchecked. Measured with Sr alone, in other stacks: the most negative of five caps of unknown dose (Kirsch et al., Applied Physics Letters, 2008), whose shifts were 0.25 to 0.6 V in size (Sivasubramani et al., VLSI Symposium 2007). No measured shift was compared for V.", "limits": "There is no silicon channel, gate metal or fixed charge, and the layer was put at the interface by hand. The potentials have no explicit long-range electrostatics. PET-MAD's energies favour large dipoles more than r²SCAN's do, so it probably exaggerates differences between layers. The slab's free faces can set its gap. The melt's height is fixed by an assumed volume for each oxide, which the added thickness mostly repeats.", "note": "This is one small glass. Its step scatters from glass to glass by 0.6 to 1.2 V, depending on the layer, so only the mean of many is a prediction. A state's shares are as the DFT code divides it among the atoms, and another division would give other shares.", "zero_of_the_shifts": "The blank only adds HfO₂ to HfO₂, which should shift nothing, yet its vacuum step lies 0.26 ± 0.05 V from that of the stack with no layer, for an unknown cause. So the zero of these shifts is unsure by about that much, and those from the blank were mostly more negative than the measured ones.", "threshold_shift_of_all_cells_V": {"mean": -0.378, "standard_error": 0.071, "cells": 126, "mean_from_the_stack_with_no_layer": -0.111}, "r2SCAN": {"vacuum_step_hafnia_less_silica_eV": -0.866, "slab_gap_eV": 2.605, "highest_filled_state_shares": {"O": 0.93, "Si": 0.04, "Hf": 0.0, "V": 0.01, "Sr": 0.01}, "lowest_empty_state_shares": {"O": 0.27, "Si": 0.0, "Hf": 0.01, "V": 0.71, "Sr": 0.0}, "threshold_shift_V": 0.132, "largest_force_left_eV_per_angstrom": 0.06, "dopants": {"Sr": {"effective_coordination_number": 4.87, "oxygen_bond_angstrom": 2.523, "share_of_its_oxygens_on_Si": 0.4, "share_of_its_oxygens_on_Hf": 0.1}, "V": {"effective_coordination_number": 3.83, "oxygen_bond_angstrom": 1.709, "share_of_its_oxygens_on_Si": 0.23, "share_of_its_oxygens_on_Hf": 0.41}}, "Si_O_Si_bridges": 43, "oxygens_on_one_Si": 10, "O_O_bonds": 0}, "structure_from_the_learned_potentials": {"cell_angstrom": [10.5, 10.5, 30.0], "elements": "O O Si O O O O O O O Si O O O Si Si O O Si Si O O Si Si O O Si O Si Si O Si Si Si Si Si O Si Si O Si O Si O O O O O Si O O O O O O Si O O O O O O O Si O O Si O O O O O O Hf Hf Hf O O O Hf O O O O O Hf O O O Hf Hf Hf O O O Hf O O O O O Hf O O O O O O O Hf O O O O Hf O Hf O O Hf Hf O O O Hf O O O O O Hf O Hf Hf Hf Hf O Hf O O O Hf O Hf O O V O O O V V Sr O V O O O O Sr V O V O O O O O O", "tags": "1010001011010010111101101000001110001111111110101111000010000010000101112211222121112211111212222121121221212212111112122111222222211112111222211111111111111111111111111", "positions_angstrom": [[8.478, 8.91, 10.122], [10.096, 2.97, 6.222], [1.193, 9.546, 11.399], [10.276, 7.886, 8.345], [8.275, 9.634, 7.702], [0.673, 5.413, 7.463], [8.688, 5.533, 10.163], [6.567, 9.819, 5.557], [1.155, 6.274, 9.933], [0.861, 0.226, 12.45], [7.968, 6.648, 6.571], [2.408, 5.448, 14.748], [10.433, 0.871, 7.766], [6.603, 4.826, 8.563], [6.419, 7.124, 12.289], [10.237, 1.318, 6.212], [0.544, 9.268, 16.814], [8.93, 8.015, 17.197], [9.176, 3.321, 13.054], [2.392, 5.459, 10.615], [8.426, 7.992, 5.715], [3.441, 2.581, 11.327], [3.1, 7.434, 20.17], [3.906, 7.888, 8.121], [3.523, 6.547, 10.985], [9.047, 0.356, 5.587], [1.273, 0.52, 8.597], [5.052, 3.951, 6.741], [8.095, 9.594, 6.089], [8.754, 8.41, 8.653], [7.565, 3.539, 13.159], [3.912, 8.106, 11.045], [3.111, 2.765, 9.768], [2.573, 0.771, 6.057], [4.541, 2.48, 7.192], [5.128, 10.182, 6.222], [2.668, 8.931, 11.727], [9.95, 0.334, 13.341], [8.91, 8.776, 11.653], [7.98, 7.636, 12.284], [7.097, 5.04, 10.091], [5.328, 8.253, 11.799], [3.124, 3.483, 12.699], [2.807, 4.349, 9.532], [2.13, 4.732, 12.059], [2.347, 10.496, 7.493], [10.08, 5.704, 19.104], [4.578, 6.407, 7.972], [9.092, 3.925, 10.153], [9.838, 3.481, 11.526], [6.284, 5.898, 11.196], [7.521, 3.465, 10.387], [7.896, 7.128, 8.14], [5.435, 1.147, 6.904], [3.135, 2.264, 6.396], [9.962, 4.317, 7.184], [9.598, 1.873, 13.602], [4.354, 2.448, 8.798], [2.32, 7.533, 7.882], [6.473, 6.124, 6.214], [8.878, 5.3, 6.461], [1.109, 0.936, 5.377], [4.084, 8.63, 9.537], [0.96, 6.769, 8.357], [9.624, 3.639, 8.631], [4.681, 8.892, 7.107], [5.628, 5.337, 7.364], [1.836, 1.875, 9.301], [3.78, 10.468, 5.298], [0.033, 8.376, 11.726], [2.479, 2.598, 13.804], [1.058, 9.977, 9.836], [5.793, 5.701, 22.692], [7.048, 2.199, 24.273], [8.782, 3.898, 19.179], [6.01, 2.186, 20.504], [8.516, 5.703, 22.878], [5.794, 2.2, 22.691], [5.756, 0.45, 24.648], [6.363, 5.538, 16.94], [5.754, 7.456, 24.647], [1.92, 0.602, 20.193], [10.027, 2.187, 19.063], [2.638, 8.807, 19.425], [0.501, 3.952, 24.639], [9.632, 7.452, 23.166], [2.228, 8.92, 14.844], [9.916, 7.418, 21.028], [7.265, 3.969, 20.696], [3.65, 0.197, 19.038], [8.666, 0.486, 19.302], [7.05, 9.198, 24.273], [7.579, 5.688, 18.704], [3.268, 2.202, 22.887], [5.796, 9.197, 22.689], [9.631, 3.952, 23.165], [0.502, 0.451, 24.64], [6.122, 6.884, 13.848], [8.518, 9.201, 22.879], [4.422, 2.16, 19.027], [9.822, 4.459, 14.028], [4.38, 7.454, 23.177], [8.76, 0.185, 17.179], [8.198, 7.45, 24.696], [2.943, 3.952, 24.699], [4.566, 7.435, 20.883], [5.755, 3.954, 24.648], [4.678, 3.994, 21.0], [8.195, 3.952, 24.691], [1.793, 9.2, 24.273], [9.948, 3.956, 21.022], [0.501, 7.452, 24.64], [5.113, 9.272, 14.922], [7.992, 5.911, 15.682], [6.154, 5.589, 20.478], [2.638, 4.239, 17.345], [0.714, 2.169, 20.624], [0.544, 5.696, 22.683], [7.155, 7.339, 20.664], [1.794, 5.699, 24.272], [7.05, 5.702, 24.272], [5.12, 9.483, 18.916], [4.656, 0.443, 21.018], [7.207, 0.529, 20.822], [9.631, 0.452, 23.167], [3.266, 9.204, 22.887], [2.942, 0.452, 24.702], [3.266, 5.703, 22.886], [0.541, 2.2, 22.685], [8.197, 0.45, 24.694], [4.382, 0.452, 23.178], [9.946, 0.46, 21.063], [8.781, 7.5, 19.277], [0.878, 9.276, 20.624], [6.17, 9.246, 20.542], [4.382, 3.954, 23.176], [4.513, 5.748, 16.155], [3.542, 4.037, 19.119], [3.044, 10.365, 17.076], [0.543, 9.197, 22.685], [8.514, 2.201, 22.879], [1.795, 2.201, 24.271], [2.94, 7.452, 24.7], [0.829, 5.646, 20.605], [7.462, 2.207, 18.981], [10.109, 9.214, 19.203], [9.388, 4.974, 15.776], [6.203, 3.914, 15.64], [7.666, 9.224, 19.186], [1.907, 3.768, 20.316], [2.132, 8.923, 16.485], [6.286, 8.185, 15.156], [0.756, 6.535, 13.592], [9.082, 3.931, 17.096], [2.865, 5.647, 16.304], [7.77, 9.045, 15.102], [8.788, 10.212, 12.354], [6.166, 7.531, 16.737], [2.47, 7.263, 16.988], [3.457, 0.636, 14.591], [9.205, 9.379, 16.257], [10.085, 9.949, 14.648], [5.992, 3.37, 14.03], [0.116, 6.022, 16.011], [1.88, 7.45, 21.252], [5.186, 5.151, 18.702], [2.711, 6.007, 19.512], [4.612, 4.095, 13.148], [5.618, 1.806, 14.146]]}, "structure_after_r2SCAN": {"cell_angstrom": [10.5, 10.5, 30.0], "elements": "O O Si O O O O O O O Si O O O Si Si O O Si Si O O Si Si O O Si O Si Si O Si Si Si Si Si O Si Si O Si O Si O O O O O Si O O O O O O Si O O O O O O O Si O O Si O O O O O O Hf Hf Hf O O O Hf O O O O O Hf O O O Hf Hf Hf O O O Hf O O O O O Hf O O O O O O O Hf O O O O Hf O Hf O O Hf Hf O O O Hf O O O O O Hf O Hf Hf Hf Hf O Hf O O O Hf O Hf O O V O O O V V Sr O V O O O O Sr V O V O O O O O O", "tags": "1010001011010010111101101000001110001111111110101111000010000010000101112211222121112211111212222121121221212212111112122111222222211112111222211111111111111111111111111", "positions_angstrom": [[8.444, 8.901, 10.113], [10.096, 2.97, 6.222], [1.179, 9.499, 11.37], [10.276, 7.886, 8.345], [8.275, 9.634, 7.702], [0.673, 5.413, 7.463], [8.688, 5.453, 10.222], [6.567, 9.819, 5.557], [1.155, 6.264, 9.927], [0.862, 0.16, 12.445], [7.968, 6.648, 6.571], [2.315, 5.25, 14.637], [10.433, 0.871, 7.766], [6.603, 4.826, 8.563], [6.404, 7.07, 12.26], [10.237, 1.318, 6.212], [0.532, 8.91, 16.675], [8.867, 7.773, 17.066], [9.19, 3.172, 13.017], [2.38, 5.429, 10.61], [8.426, 7.992, 5.715], [3.447, 2.544, 11.304], [3.064, 7.189, 20.004], [3.906, 7.888, 8.121], [3.515, 6.519, 10.97], [9.047, 0.356, 5.587], [1.273, 0.52, 8.597], [5.052, 3.951, 6.741], [8.095, 9.594, 6.089], [8.754, 8.41, 8.653], [7.574, 3.334, 13.1], [3.907, 8.074, 11.033], [3.106, 2.757, 9.757], [2.573, 0.771, 6.057], [4.541, 2.48, 7.192], [5.128, 10.182, 6.222], [2.66, 8.903, 11.7], [9.95, 0.229, 13.331], [8.888, 8.74, 11.635], [7.96, 7.591, 12.256], [7.094, 4.983, 10.092], [5.322, 8.215, 11.789], [3.111, 3.418, 12.689], [2.802, 4.337, 9.512], [2.136, 4.677, 12.035], [2.347, 10.496, 7.493], [10.049, 5.463, 18.951], [4.578, 6.407, 7.972], [9.069, 3.838, 10.15], [9.819, 3.288, 11.476], [6.263, 5.846, 11.174], [7.49, 3.399, 10.341], [7.896, 7.128, 8.14], [5.435, 1.147, 6.904], [3.135, 2.264, 6.396], [9.962, 4.317, 7.184], [9.639, 1.762, 13.658], [4.354, 2.448, 8.798], [2.32, 7.533, 7.882], [6.473, 6.124, 6.214], [8.878, 5.3, 6.461], [1.109, 0.936, 5.377], [4.094, 8.62, 9.536], [0.96, 6.769, 8.357], [9.624, 3.639, 8.631], [4.681, 8.892, 7.107], [5.628, 5.337, 7.364], [1.828, 1.874, 9.294], [3.78, 10.468, 5.298], [0.011, 8.339, 11.679], [2.465, 2.49, 13.758], [1.052, 9.962, 9.82], [5.769, 5.456, 22.528], [7.024, 1.954, 24.11], [8.752, 3.652, 19.04], [5.98, 1.945, 20.344], [8.492, 5.458, 22.715], [5.77, 1.955, 22.528], [5.732, 0.205, 24.484], [6.342, 5.288, 16.806], [5.73, 7.211, 24.484], [1.887, 0.365, 20.024], [9.989, 1.944, 18.91], [2.61, 8.566, 19.261], [0.477, 3.707, 24.476], [9.608, 7.206, 23.003], [2.193, 8.65, 14.687], [9.896, 7.175, 20.866], [7.232, 3.728, 20.547], [3.621, -0.038, 18.884], [8.632, 0.25, 19.178], [7.026, 8.953, 24.11], [7.541, 5.44, 18.569], [3.244, 1.957, 22.724], [5.772, 8.951, 22.526], [9.607, 3.706, 23.002], [0.478, 0.206, 24.477], [6.086, 6.783, 13.801], [8.494, 8.955, 22.716], [4.395, 1.917, 18.859], [9.821, 4.366, 13.924], [4.356, 7.209, 23.014], [8.781, -0.035, 17.061], [8.174, 7.204, 24.533], [2.919, 3.706, 24.536], [4.529, 7.189, 20.717], [5.731, 3.709, 24.485], [4.644, 3.75, 20.832], [8.171, 3.706, 24.528], [1.769, 8.955, 24.11], [9.921, 3.713, 20.858], [0.477, 7.206, 24.477], [5.04, 9.119, 14.947], [7.941, 5.697, 15.546], [6.119, 5.35, 20.324], [2.635, 4.005, 17.181], [0.686, 1.926, 20.463], [0.52, 5.45, 22.52], [7.123, 7.099, 20.514], [1.77, 5.454, 24.108], [7.026, 5.456, 24.109], [5.09, 9.25, 18.747], [4.619, 0.194, 20.849], [7.171, 0.292, 20.68], [9.607, 0.207, 23.004], [3.242, 8.959, 22.724], [2.918, 0.207, 24.539], [3.242, 5.458, 22.722], [0.517, 1.954, 22.522], [8.173, 0.205, 24.531], [4.358, 0.207, 23.015], [9.921, 0.216, 20.902], [8.742, 7.256, 19.136], [0.852, 9.031, 20.462], [6.131, 9.006, 20.379], [4.358, 3.709, 23.013], [4.544, 5.452, 15.891], [3.518, 3.784, 18.968], [2.974, 10.14, 16.918], [0.519, 8.952, 22.522], [8.49, 1.955, 22.716], [1.771, 1.956, 24.108], [2.916, 7.206, 24.537], [0.799, 5.407, 20.443], [7.42, 1.965, 18.832], [10.085, 8.967, 19.049], [9.373, 4.81, 15.675], [6.222, 3.589, 15.58], [7.637, 8.992, 19.043], [1.871, 3.519, 20.132], [2.137, 8.667, 16.344], [6.222, 8.03, 15.138], [0.733, 6.612, 13.654], [9.065, 3.725, 16.958], [2.901, 5.404, 16.151], [7.715, 8.88, 15.039], [8.775, 10.181, 12.323], [6.101, 7.289, 16.675], [2.576, 7.026, 16.852], [3.384, 0.441, 14.42], [9.184, 9.146, 16.156], [10.072, 9.719, 14.552], [5.988, 3.147, 13.947], [0.054, 5.9, 15.955], [1.858, 7.211, 21.1], [5.135, 4.929, 18.542], [2.674, 5.758, 19.362], [4.62, 3.982, 13.15], [5.564, 1.591, 13.961]]}, "run_times": ["melt and quench of 2 cells with the learned potential PET-MAD, 64 runs (169 atoms): 2,301 to 7,429 s each on 4 vCPUs (AMD EPYC, Intel Xeon).", "r²SCAN relaxation, 128 runs (169 atoms): 111 to 795 s each on 16 vCPUs (AMD EPYC, Intel Xeon).", "HSE06 single point, 4 runs (169 atoms): 723 to 1,147 s each on 16 vCPUs (AMD EPYC, Intel Xeon)."]}